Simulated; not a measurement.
{"material": "amorphous Hf₀.₉Zn₀.₁O₁.₁₆N₀.₅ on 4H-SiC", "family": "amorphous insulators on GaN and silicon carbide", "design": {"channel": "4H-SiC", "host": "Hf", "guest": "Zn", "share": 0.1, "nitrogen": 0.3}, "what": "one cell of amorphous Hf₀.₉Zn₀.₁O₁.₁₆N₀.₅", "formula": "Hf36Zn4N20O46", "method": "Quenched from the melt with the learned potential PET-MAD, which also gave the vibrations, and relaxed with its cell in r²SCAN (our DFT code). The gap with vibrations is from one snapshot, so its difference from the gap at rest is noisy. A gap is at Γ. It passes over one filled level for every 20 anions, and up to as many empty ones that are spread over fewer than ten atoms. The optical permittivity is from r²SCAN in VASP.", "check_against_measurements": {"summary": "Barriers for holes were compared with 18 photoemission values from three groups, mostly of simple oxides on GaN. A change of insulator within one group's values was 0.63 eV off, against 1.03 eV for predicting no change, but among the metal oxides alone it was hardly better than predicting no change. Barriers for electrons failed the same check (1.6 eV off, no better than no change), and oxynitrides, the interface's own dipole and the other properties are unchecked.", "properties": {"barrier for holes": {"bar": "missed, with an error in a change of 0.63 eV, where 0.5 was allowed and predicting no change gives 1.03", "least_change_taken_as_resolved": "0.65 eV"}}, "failed": {"barrier for electrons": "an error in a change of 1.63 eV, against a bar of 0.50 and 1.60 for predicting no change"}}, "known_limit": "Against 12 measured cases on GaN and SiC, ten of this method's conduction edges were within about 0.8 eV, as often high as low. MgO's was about 3 eV too low, and that of an oxide of Al and Ti 1.5 eV too high. So a change in the barrier for electrons between insulators was no better than predicting none.", "caveats": ["By our own rule, a cell is partly crystallised if its cations' strongest Bragg peak is over half a perfect crystal's. Glassy ones have 0.15 to 0.4 of it, and some lie between.", "The hybrid's gaps of these glasses can miss those of real films by about 2 eV either way. Silica's is 9.9 eV against a measured 8.9 (Afanas'ev and Stesmans, 2000), and MgO's barriers on GaN are 2.3 eV for holes and 0.1 for electrons, against a measured 1.2 and 2.8 (Supardan and colleagues, 2019)."], "quench_ps": 13.8, "partly_crystallised": false, "density_g_cm3": 9.271, "optical_permittivity_zz": 5.113, "gap_ev": {"r2scan": 3.225, "hse06": 4.053, "dielectric_dependent_pbe0": 4.363, "dielectric_dependent_pbe0_with_vibrations": 4.25}, "cations": {"Hf": {"anions_around": 6.083, "median_bond_angstrom": 2.131}, "Zn": {"anions_around": 4.0, "median_bond_angstrom": 2.03}}, "largest_force_left_ev_angstrom": 0.047, "structure_from_learned_potential": {"lattice_angstrom": [[11.119, 0.0, 0.0], [0.0, 11.119, 0.0], [0.0, 0.0, 11.119]], "sites_fractional": [["O", 0.2348, 0.9092, 0.1725], ["O", 0.5352, 0.0512, 0.1854], ["O", 0.6062, 0.559, 0.5083], ["O", 0.9671, 0.2254, 0.7213], ["N", 0.0847, 0.6651, 0.1918], ["N", 0.8487, 0.8521, 0.0905], ["Hf", 0.4642, 0.6665, 0.4384], ["Hf", 0.4154, 0.7352, 0.7723], ["Hf", 0.4817, 0.6484, 0.1037], ["O", 0.6408, 0.406, 0.736], ["Hf", 0.6342, 0.9958, 0.799], ["O", 0.7347, 0.0771, 0.0875], ["N", 0.808, 0.9164, 0.3236], ["Hf", 0.2506, 0.4934, 0.8554], ["Hf", 0.0783, 0.2538, 0.8651], ["O", 0.7882, 0.636, 0.181], ["Hf", 0.6776, 0.9289, 0.1886], ["Zn", 0.9741, 0.2499, 0.541], ["N", 0.6775, 0.3255, 0.9611], ["O", 0.9485, 0.0728, 0.5225], ["Hf", 0.7862, 0.3033, 0.7797], ["Hf", 0.2121, 0.7538, 0.0477], ["Hf", 0.22, 0.9005, 0.3476], ["O", 0.1389, 0.2889, 0.5058], ["N", 0.0187, 0.6675, 0.6708], ["N", 0.2207, 0.1338, 0.8715], ["Hf", 0.2084, 0.5922, 0.3149], ["O", 0.9911, 0.2421, 0.3385], ["O", 0.0375, 0.8693, 0.3554], ["N", 0.113, 0.5454, 0.4763], ["Hf", 0.7202, 0.8434, 0.467], ["O", 0.3413, 0.2821, 0.6317], ["O", 0.5218, 0.5515, 0.2658], ["O", 0.7387, 0.9585, 0.643], ["Hf", 0.3821, 0.1726, 0.778], ["N", 0.2551, 0.1745, 0.1478], ["Hf", 0.1717, 0.96, 0.7847], ["N", 0.9981, 0.931, 0.7423], ["O", 0.0127, 0.0461, 0.1744], ["Hf", 0.1716, 0.2624, 0.2894], ["N", 0.1559, 0.3769, 0.9785], ["O", 0.3613, 0.4974, 0.431], ["O", 0.144, 0.0755, 0.3836], ["Hf", 0.9376, 0.5795, 0.5259], ["Hf", 0.9661, 0.5597, 0.8199], ["Hf", 0.7051, 0.5797, 0.3288], ["Hf", 0.7566, 0.7299, 0.9922], ["N", 0.3609, 0.9993, 0.4197], ["O", 0.4842, 0.7694, 0.5857], ["N", 0.3388, 0.2498, 0.371], ["Hf", 0.2653, 0.1439, 0.5095], ["O", 0.9084, 0.3882, 0.8878], ["Hf", 0.4495, 0.9553, 0.5756], ["Hf", 0.6559, 0.1587, 0.501], ["O", 0.8066, 0.6555, 0.8194], ["O", 0.906, 0.5835, 0.0011], ["O", 0.5195, 0.1074, 0.9049], ["O", 0.7775, 0.7187, 0.598], ["N", 0.3925, 0.336, 0.8758], ["O", 0.8327, 0.4551, 0.4182], ["O", 0.9281, 0.3891, 0.1522], ["O", 0.1324, 0.4138, 0.7399], ["Hf", 0.3143, 0.3276, 0.0585], ["Hf", 0.6856, 0.5773, 0.6714], ["O", 0.8566, 0.4813, 0.6672], ["O", 0.4822, 0.9016, 0.7655], ["O", 0.9994, 0.1285, 0.9635], ["O", 0.7749, 0.1587, 0.3552], ["Zn", 0.8919, 0.0133, 0.0361], ["O", 0.5862, 0.3004, 0.4246], ["Hf", 0.7829, 0.451, 0.0545], ["Hf", 0.2463, 0.4242, 0.5727], ["N", 0.16, 0.8946, 0.9526], ["Zn", 0.898, 0.7933, 0.7169], ["O", 0.4016, 0.5083, 0.0132], ["O", 0.8586, 0.6844, 0.3951], ["O", 0.538, 0.11, 0.6526], ["O", 0.7022, 0.4114, 0.2165], ["Hf", 0.8347, 0.3211, 0.3034], ["O", 0.6021, 0.7892, 0.0928], ["N", 0.2107, 0.4293, 0.2125], ["Hf", 0.9252, 0.7691, 0.2406], ["N", 0.6089, 0.7505, 0.3565], ["Hf", 0.0669, 0.5039, 0.0868], ["O", 0.6386, 0.5665, 0.0098], ["O", 0.6011, 0.9861, 0.4621], ["O", 0.7815, 0.2347, 0.6007], ["O", 0.5483, 0.6093, 0.7888], ["O", 0.4818, 0.2997, 0.1512], ["Hf", 0.5903, 0.1786, 0.0538], ["Hf", 0.9515, 0.043, 0.3448], ["Hf", 0.8879, 0.056, 0.6876], ["Hf", 0.1877, 0.6909, 0.5976], ["O", 0.3781, 0.7308, 0.9535], ["Hf", 0.1523, 0.0473, 0.0567], ["N", 0.1334, 0.6119, 0.9355], ["O", 0.7089, 0.8647, 0.8825], ["O", 0.2571, 0.8121, 0.7144], ["N", 0.2759, 0.7384, 0.4317], ["O", 0.7659, 0.126, 0.8192], ["Zn", 0.3908, 0.0968, 0.2677], ["Hf", 0.5442, 0.4412, 0.8925], ["O", 0.3314, 0.6825, 0.1916], ["Hf", 0.464, 0.3723, 0.3238], ["N", 0.3036, 0.5768, 0.6863], ["N", 0.2984, 0.0433, 0.6578]]}, "structure_after_r2scan": {"lattice_angstrom": [[11.166, 0.087, 0.306], [0.087, 11.145, 0.1], [0.306, 0.1, 11.098]], "sites_fractional": [["O", 0.2571, 0.9175, 0.1772], ["O", 0.5315, 0.024, 0.1803], ["O", 0.6087, 0.5646, 0.5014], ["O", 0.9556, 0.2121, 0.7487], ["N", 0.0988, 0.6807, 0.1797], ["N", 0.8433, 0.844, 0.0985], ["Hf", 0.4705, 0.6733, 0.4294], ["Hf", 0.4093, 0.7283, 0.7654], ["Hf", 0.4999, 0.6406, 0.1003], ["O", 0.6495, 0.4046, 0.7377], ["Hf", 0.6187, 0.9887, 0.8052], ["O", 0.7381, 0.0785, 0.1074], ["N", 0.817, 0.9256, 0.3359], ["Hf", 0.2376, 0.4757, 0.8272], ["Hf", 0.0643, 0.2503, 0.8868], ["O", 0.7678, 0.6083, 0.1547], ["Hf", 0.6779, 0.9116, 0.1999], ["Zn", 0.9556, 0.2733, 0.577], ["N", 0.662, 0.3198, 0.9647], ["O", 0.959, 0.0869, 0.5365], ["Hf", 0.7723, 0.2877, 0.8018], ["Hf", 0.2349, 0.7504, 0.0428], ["Hf", 0.2266, 0.9112, 0.3521], ["O", 0.1088, 0.3005, 0.4979], ["N", 0.0164, 0.6658, 0.6592], ["N", 0.2093, 0.1334, 0.8788], ["Hf", 0.2168, 0.6021, 0.3005], ["O", 0.9921, 0.2237, 0.2836], ["O", 0.0498, 0.8726, 0.3878], ["N", 0.1219, 0.5535, 0.4641], ["Hf", 0.7187, 0.855, 0.4733], ["O", 0.3015, 0.2874, 0.6479], ["O", 0.5417, 0.5574, 0.2684], ["O", 0.7359, 0.9579, 0.6452], ["Hf", 0.3685, 0.1782, 0.781], ["N", 0.2538, 0.1811, 0.1566], ["Hf", 0.1674, 0.9566, 0.7894], ["N", 0.9936, 0.9267, 0.7569], ["O", 0.0203, 0.986, 0.1886], ["Hf", 0.1651, 0.2756, 0.2939], ["N", 0.15, 0.3759, 0.9804], ["O", 0.3679, 0.5136, 0.4073], ["O", 0.1436, 0.0866, 0.3844], ["Hf", 0.9426, 0.5872, 0.5069], ["Hf", 0.9556, 0.5461, 0.7952], ["Hf", 0.719, 0.5921, 0.324], ["Hf", 0.7634, 0.7262, 0.9867], ["N", 0.3597, 0.0212, 0.4221], ["O", 0.4854, 0.776, 0.578], ["N", 0.3206, 0.2901, 0.3975], ["Hf", 0.2486, 0.15, 0.5146], ["O", 0.8871, 0.3845, 0.8949], ["Hf", 0.4424, 0.9613, 0.5758], ["Hf", 0.6534, 0.165, 0.5143], ["O", 0.795, 0.6519, 0.8009], ["O", 0.9181, 0.5897, 0.9781], ["O", 0.5085, 0.1043, 0.9135], ["O", 0.7869, 0.7109, 0.5724], ["N", 0.3827, 0.3483, 0.8711], ["O", 0.8395, 0.4587, 0.4082], ["O", 0.9273, 0.4099, 0.1477], ["O", 0.0928, 0.4184, 0.7494], ["Hf", 0.3093, 0.339, 0.0615], ["Hf", 0.6877, 0.5715, 0.6622], ["O", 0.8644, 0.4779, 0.648], ["O", 0.4746, 0.894, 0.7649], ["O", 0.9987, 0.1332, 0.0066], ["O", 0.7876, 0.1681, 0.3809], ["Zn", 0.8897, 0.0066, 0.0476], ["O", 0.574, 0.2991, 0.4367], ["Hf", 0.779, 0.449, 0.0513], ["Hf", 0.2507, 0.422, 0.5329], ["N", 0.1757, 0.897, 0.9593], ["Zn", 0.8989, 0.7891, 0.7149], ["O", 0.4358, 0.478, 0.0541], ["O", 0.881, 0.6794, 0.3575], ["O", 0.5274, 0.112, 0.6623], ["O", 0.6984, 0.3807, 0.2128], ["Hf", 0.8403, 0.3235, 0.2971], ["O", 0.6097, 0.7827, 0.0927], ["N", 0.2055, 0.4391, 0.2047], ["Hf", 0.9574, 0.806, 0.24], ["N", 0.623, 0.7657, 0.3482], ["Hf", 0.0696, 0.5202, 0.0752], ["O", 0.6448, 0.5669, 0.983], ["O", 0.5984, 0.9977, 0.4678], ["O", 0.7762, 0.2288, 0.62], ["O", 0.5392, 0.6011, 0.7701], ["O", 0.4763, 0.2687, 0.1705], ["Hf", 0.5909, 0.1636, 0.0607], ["Hf", 0.9542, 0.0541, 0.3605], ["Hf", 0.8823, 0.0499, 0.6964], ["Hf", 0.19, 0.6915, 0.588], ["O", 0.4029, 0.7167, 0.9505], ["Hf", 0.1589, 0.0436, 0.0685], ["N", 0.1743, 0.6116, 0.9336], ["O", 0.7061, 0.8634, 0.884], ["O", 0.252, 0.809, 0.7094], ["N", 0.2877, 0.7487, 0.4251], ["O", 0.7535, 0.1097, 0.8346], ["Zn", 0.3863, 0.0944, 0.2524], ["Hf", 0.5403, 0.4408, 0.8918], ["O", 0.3465, 0.6835, 0.1867], ["Hf", 0.4763, 0.3756, 0.3182], ["N", 0.2993, 0.5677, 0.6625], ["N", 0.2922, 0.0472, 0.6624]]}, "run_times": ["r²SCAN and HSE06 on the channel's crystal in our DFT code (8 atoms): 8 s on 16 vCPUs (Intel Xeon).", "melt, quench and vibrations of the glass with PET-MAD, 6 runs (106 atoms): 1,632 to 2,166 s each on 4 vCPUs (AMD EPYC).", "r²SCAN relaxation of the glass in our DFT code, 6 runs (106 atoms): 338 to 755 s each on 16 vCPUs (Intel Xeon).", "levels of the glass in our DFT code, once with HSE06 and twice with dielectric-dependent PBE0, 6 runs (106 atoms): 759 to 1,312 s each on 16 vCPUs (Intel Xeon).", "melt and quench of the insulator on the channel with PET-MAD, 10 runs (279 atoms): 999 to 1,825 s each on 16 vCPUs (AMD EPYC).", "r²SCAN relaxation of the stack in our DFT code, 10 runs (375 atoms): 282 to 526 s each on 16 vCPUs (Intel Xeon)."]}